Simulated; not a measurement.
{"formula": "HfNiPd", "space_group": "I4mm", "property": "optical response and colour of a metal", "method": {"name": "r²SCAN", "program": "dft", "known_error": "In our tests on 21 metals, its reflectance near 633 nm missed the measured one by 4 percentage points in the median, but by 19 to 28 in copper, TiN and AuAl₂, and in an earlier test by 38 in VN."}, "notes": ["The spectrum is that of independent particles, without local fields or spin–orbit coupling. The free electrons' damping isn't calculated, but taken as 0.1 eV. The transitions between bands are smeared by 0.1 eV, and their lifetimes, which would smooth peaks and dips, are left out.", "A reflectance is a flat surface's at normal incidence, and the colour is that of its mirror reflection in daylight. They and ε are means over polarisations. The film is free-standing and has that mean ε, and the sunlight is AM1.5G. The sphere is far smaller than the wavelength, and a value for a range is a mean over photon energy. The dip is the lowest clear local minimum from 390 to 750 nm, and its place is only rough.", "The lowest plasmon is taken as the first energy at which ε₁ rises through zero with an ε₂ under 2, or under 5 if that zero is sharp. The strongest peak of energy loss can lie far higher. Over 8 eV ε₁ often grazes zero, so the plasmon can be many eV wide, and another zero could have counted. Its energy hasn't been tested against measurement."], "structure": {"cell": {"a": 3.292, "c": 8.521}, "sites": [["Hf", "2a", 0, 0, 0], ["Ni", "2a", 0, 0, 0.3484], ["Pd", "2a", 0, 0, 0.6751]], "relaxed_in": "r²SCAN", "starting_structure": "a calculated one from the Alexandria database"}, "values": {"unscreened_plasma_energy_of_free_electrons_eV": 4.72, "least_unscreened_plasma_energy_over_polarisations_eV": 3.57, "polarisation_of_plasmon_and_onset": "across c", "lowest_plasmon_eV": 11.55, "interband_onset_eV": null, "reflectance_percent": {"450 nm": 38, "550 nm": 37, "633 nm": 42, "650 nm": 44}, "permittivity_at_633_nm": {"ε1": 3.7, "ε2": 12}, "dip_in_reflectance": {"wavelength_nm": 520, "reflectance_percent": 36}, "interband_ε2": {"0.5 eV": 37, "0.75 eV": 27, "1 eV": 18, "1.25 eV": 15, "1.5 eV": 13, "2 eV": 11, "3 eV": 12, "5 eV": 12}, "colour_CIELAB": {"L*": 68, "a*": 5, "b*": 0, "C*": 5}, "sunlight_absorbed_by_an_opaque_piece_percent": 50, "daylight_through_a_10_nm_film_percent": 39, "width_of_hyperbolic_range_eV": 0.0, "absorption_of_a_small_sphere_in_water_um2_per_um3": {"400 to 700 nm": 12, "700 to 1350 nm": 7.7}, "mean_interband_ε2_from_800_to_2500_nm": 21}, "ground_state": {"method": "r²SCAN", "program": "dft", "energy_above_hull_meV_per_atom": 100, "magnetic_order": "none"}, "notes_on_the_results": {"notes": ["The free electrons' plasma energy is 4.72 eV (5.2 across c and 3.6 along c). The plasmon is given for light polarised across c, where the crystal conducts best. That polarisation's ε₁ first rises through zero at 1.70 eV, but with an ε₂ of 12 that is too damped to count as a plasmon. The lowest zero that is sharp, or has little loss, is the plasmon at 11.55 eV.", "Up to 8 eV, the mean ε₂ of the transitions between bands has a local peak of 22 at 3.6 eV. For light polarised across c, the ε₂ of the transitions between bands is already over 1 at 0.3 eV, the lowest energy that is looked at, so no onset is given. A clear window, in which it stays under 1 just above the plasmon, is looked for only where the plasmon lies under 5 eV.", "Between 0.5 and 5 eV, a small sphere of it in water absorbs with its most prominent peak at 2.11 eV, where its cross-section for each volume is 14 μm² per μm³ and ε is 2.3 + 10i for the polarisation that absorbs most. By 5 eV that cross-section has risen further, to 45. The sphere's plasmon needs ε₁ near −3.5 and a small ε₂.", "From 0.91 eV to 1.70 eV, ε₁ is negative for one polarisation and positive for another, and that is the widest of several such stretches. But to count as hyperbolic it has to be larger in size than ε₂ in both, and no such range is 0.05 eV wide. Within that stretch it comes nearest at 1.20 eV, where ε is −12 + 18i across c and 8.0 + 12i along c."]}, "run_times": {"this_property": ["r²SCAN single point with independent-particle optics (3 atoms, 1,600 k-points, 800-point k-mesh for the optics, 62 bands, k·p interpolation between the k-points): 39 s on 4 vCPUs (Intel Xeon)."]}}